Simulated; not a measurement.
{"formula": "CuBr2·4H2O", "space_group": "P2_1/c", "property": "magnetic ground state among collinear orders", "method": {"name": "r²SCAN+U+rVV10 (U = 3 eV on Cu)", "program": "dft", "known_error": "It can choose the wrong order, or give one to a crystal that really has none, and on three antiferromagnets of divalent Cu in our tests, r²SCAN with a U made the strongest coupling 1.3 to 1.9 times the measured one. Its competing phases and elements may have used any of our builds. Put on one zero, their energies agreed within 0.13 meV per atom in nine of ten, but about one magnetic run in fifty ended in another state."}, "notes": ["The moments are spins alone, and a site's is that within a sphere whose radius is about 0.4 of its atom's shortest bond.", "In our tests on ten oxides and oxychlorides of divalent Cu, the gap in r²SCAN with a U missed measured ones by 0.4 eV on average, and was from 1.0 too narrow to 0.4 too wide."], "caution": "Some of these results are doubtful; see the notes after them.", "values": {"magnetic_order": "antiferromagnetic", "kind_of_order_is_decided_in_this_method": true, "net_moment_μB_per_formula_unit": 0.0, "site_moments_μB": {"Cu": [0.63, -0.63], "Br": [0.07, -0.07]}, "list_of_orders": [{"order": "spins opposed in none of the Cu–Cu pairs at 4.09 Å, half at 6.89 Å and 2/3 at 7.16 Å", "energy_meV_per_magnetic_atom": -3.3}, {"order": "the ground state's order (spins opposed in all of the Cu–Cu pairs at 4.09 Å, none at 6.89 Å and 2/3 at 7.16 Å)", "energy_meV_per_magnetic_atom": -3.2}, {"order": "spins opposed in all of the Cu–Cu pairs at 4.09 Å, half at 6.89 Å and 1/3 at 7.16 Å", "energy_meV_per_magnetic_atom": -3.2}, {"order": "spins opposed in all of the Cu–Cu pairs at 4.09 Å, all at 6.89 Å and none at 7.16 Å", "energy_meV_per_magnetic_atom": -3.1}, {"order": "parallel spins", "energy_meV_per_magnetic_atom": 0}]}, "structure": {"cell": {"a": 4.096, "b": 7.151, "c": 11.766, "beta": 105.51}, "sites": [["Cu", "2a", 0, 0, 0], ["O", "4e", 0.1575, 0.0611, 0.1692], ["O", "4e", 0.2452, 0.0567, 0.7061], ["H", "4e", 0.0015, 0.5181, 0.2848], ["H", "4e", 0.2104, 0.1904, 0.6871], ["H", "4e", 0.2271, 0.5091, 0.132], ["H", "4e", 0.3798, 0.003, 0.2094], ["Br", "4e", 0.4168, 0.7512, 0.5219]], "relaxed_in": "r²SCAN+U+rVV10 (U = 3 eV on Cu)", "starting_structure": "a calculated one from the Materials Project"}, "ground_state": {"method": "r²SCAN+U+rVV10", "program": "dft", "energy_above_hull_meV_per_atom": 0}, "notes_on_the_results": {"notes": ["By their coarse meshes of k-points, the list's energies can be several meV off.", "Spins are opposed in all of the Cu–Cu pairs at 4.10 Å. The spins form alternating (100) layers, 3.9 Å apart.", "This is the lowest state found from nine collinear starts. The list's distances and energies, per Cu, are from rougher runs with fewer k-points, on the structure relaxed from parallel spins. With the two compared states relaxed and with the full k-points, this state lies 3.3 meV per Cu below parallel spins. The list leaves out further states, from 0.0 up.", "The electrons with a U may settle in several states, and this is the lowest that a search found in this cell."]}}